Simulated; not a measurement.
{"formula": "MnTiO4", "space_group": "P2/c", "property": "effective masses", "method": {"name": "r²SCAN+U without spin–orbit coupling or phonons, as the bare bands' conductivity masses, averaged over each edge's carriers at 300 K", "program": "The DFT code and BoltzTraP2 26.3.1"}, "notes": ["A carrier's mass is the harmonic mean over directions.", "The distance to the next band is the least at one k-point, among the states within 0.1 eV of the edge.", "The moments are held in their order, which a real crystal may have lost at 300 K. Another order, even of nearly the same energy, can halve or double a heavy mass.", "These masses can depend strongly on the U, and with the same U two codes differed by a quarter in one of our tests. Real carriers in such a crystal may hop as small polarons, which are left out.", "The remaining notes are on the crystal's structure and ground state.", "In our tests on oxides, the gap in r²SCAN with a U missed measured ones by 0.5 eV on average, and was about as often too wide as too narrow.", "r²SCAN+U can choose the wrong magnetic order, or give one to a crystal that really has none."], "caution": "Some of these results are doubtful; see the notes after them.", "values": {"electron_mass_mₑ": 4.7, "electron_masses_by_direction_mₑ": {"at 17° from [101]": 3.2, "along b": 5.8, "at 11° from [10−1]": 6.5}, "electron_density_of_states_mass_mₑ": 10, "effective_density_of_conduction_states_at_300_K_per_cm3": 8e+20, "distance_to_the_next_conduction_band_of_its_spin_eV": 0.0, "hole_mass_mₑ": 3.4, "hole_masses_by_direction_mₑ": {"at 16° from [101]": 1.7, "at 10° from [10−1]": 4.2, "along b": 15}, "hole_density_of_states_mass_mₑ": 5.9, "effective_density_of_valence_states_at_300_K_per_cm3": 3.6e+20, "distance_to_the_next_valence_band_of_its_spin_eV": 0.01}, "structure": {"cell": {"a": 4.419, "b": 5.4, "c": 4.886, "beta": 91.41}, "sites": [["Mn", "2e", 0, 0.1435, 0.25], ["Ti", "2f", 0.5, 0.6567, 0.25], ["O", "4g", 0.2254, 0.1125, 0.9263], ["O", "4g", 0.2655, 0.3798, 0.4143]], "relaxed_in": "r²SCAN+U (U = 1.7 eV on Mn and 1.4 eV on Ti)", "starting_structure": "a calculated one from the Alexandria database"}, "ground_state": {"method": "r²SCAN+U", "program": "dft", "energy_above_hull_meV_per_atom": 28, "magnetic_order": "antiferromagnetic"}, "notes_on_the_results": {"notes": ["The magnetic cell is twice as large as the crystal's primitive cell. That folds the bands, so the next band can be the same one, brought from another wavevector.", "The remaining notes are on the crystal's structure and ground state.", "Another structure of this formula, one from Alexandria in space group P2_1/c, lies 9 meV per atom below the crystal."], "on_the_method": {"known_error": "We have no test on magnets or on bands as narrow as its electrons' and holes', whose masses depend strongly on the functional and the U, and whose real carriers often hop as small polarons."}}, "run_times": {"this_property": ["r²SCAN+U single point with band energies, 7 runs (24 atoms, 180 k-points, spin-polarised): from 20 s (bands at 1 k-point) to 62 s (bands at 320 k-points) on 16 vCPUs (AMD EPYC), summing to 4.8 min.", "BoltzTraP2, band interpolation and Boltzmann transport (24 atoms, 20 bands, 620 irreducible k-points): 52 s on 4 vCPUs (AMD EPYC).", "Together these used 80 vCPU-minutes."]}}